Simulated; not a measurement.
{"material": "amorphous SiO₂/largely crystalline HfO₂ with an oxide layer of 75% Th and 25% Mg", "family": "dipole layers between amorphous silica and largely crystalline hafnia", "design": {"dopant": "Th", "codopant": "Mg", "share": 25}, "added_cations_1e14_per_cm2": {"Mg": 1.81, "Th": 5.44}, "method": "Learned potentials made this structure. NEP89 quenched the two films, and PET-MAD relaxed them, and then, with every mass set to 25 u, melted the middle of the stack at 5000 K, held it at 3200 K for 4.5 ps, cooled it to 1400 K in 9 ps and then to 100 K, and relaxed it. r²SCAN at 500 eV (PAW, Γ point, dipole correction) then relaxed it for up to 12 steps, towards 0.12 eV/Å. Atoms tagged 0 stayed where the potentials put them, and those tagged 2 moved as one body. The undoped stacks' and crystalline oxides' values were calculated beforehand in the DFT code, with the same PAW files. A threshold shift is the vacuum step of a blank, which is the same stack with a layer of HfO₂, less this stack's.", "check_against_measurements": "This method missed its check: for six elements, differences between mean shifts were 0.32 V off, where 0.25 was allowed and predicting no change gives 0.44. That supports a large change's direction, and not its size. The other quantities are unchecked. No measured shift was compared for Th.", "limits": "There is no silicon channel, gate metal or fixed charge, and the layer was put at the interface by hand. The potentials have no explicit long-range electrostatics. PET-MAD's energies favour large dipoles more than r²SCAN's do, so it probably exaggerates differences between layers. The slab's free faces can set its gap. The melt's height is fixed by an assumed volume for each oxide, which the added thickness mostly repeats.", "note": "This is one small glass. Its step scatters from glass to glass by 0.6 to 1.2 V, depending on the layer, so only the mean of many is a prediction. A state's shares are as the DFT code divides it among the atoms, and another division would give other shares.", "zero_of_the_shifts": "The blank only adds HfO₂ to HfO₂, which should shift nothing, yet its vacuum step lies 0.26 ± 0.05 V from that of the stack with no layer, for an unknown cause. So the zero of these shifts is unsure by about that much, and those from the blank were mostly more negative than the measured ones.", "threshold_shift_of_all_cells_V": {"mean": -0.426, "standard_error": 0.066, "cells": 126, "mean_from_the_stack_with_no_layer": -0.151}, "r2SCAN": {"vacuum_step_hafnia_less_silica_eV": -2.369, "slab_gap_eV": 3.522, "highest_filled_state_shares": {"O": 0.94, "Si": 0.03, "Hf": 0.01, "Th": 0.01, "Mg": 0.01}, "lowest_empty_state_shares": {"O": 0.46, "Si": 0.0, "Hf": 0.53, "Th": 0.0, "Mg": 0.0}, "threshold_shift_V": 0.798, "largest_force_left_eV_per_angstrom": 0.11, "dopants": {"Mg": {"effective_coordination_number": 4.53, "oxygen_bond_angstrom": 2.028, "share_of_its_oxygens_on_Si": 0.38, "share_of_its_oxygens_on_Hf": 0.62}, "Th": {"effective_coordination_number": 5.77, "oxygen_bond_angstrom": 2.359, "share_of_its_oxygens_on_Si": 0.41, "share_of_its_oxygens_on_Hf": 0.59}}, "Si_O_Si_bridges": 41, "oxygens_on_one_Si": 14, "O_O_bonds": 0}, "structure_from_the_learned_potentials": {"cell_angstrom": [10.5, 10.5, 29.0], "elements": "O Si Si O O Si Si O O Si O O O O O O Si Si O O O O O Si O O O O O Si O O Si Si Si O O O O O Si O Si O O Si O Si O O O O O O Si Si Si O Si O Si O O O O O Si Si Si O O O O O O O Hf O O Hf Hf O Hf O Hf O O Hf O O O Hf O O Hf O Hf O O Hf O O O O Hf O O O Hf Hf O O O Hf O Hf O Hf O O O Hf O Hf O Hf O O O Hf O O Hf O O Hf O Hf O O O Hf O O O O O O O Th O Th Mg Th O O Th Th O O Mg O O Th O O", "tags": "0111011010010010000011001111000001011000110100110100011000110100110110001221211212112121121222211112112222122112222121112112211212111221221121221111111111111111111111", "positions_angstrom": [[3.617, 1.126, 7.195], [3.504, 10.435, 14.42], [8.664, 0.452, 11.905], [8.449, 0.879, 10.34], [2.63, 7.328, 5.368], [5.58, 3.346, 11.674], [1.3, 1.985, 10.394], [6.095, 4.151, 5.605], [4.238, 8.542, 10.73], [1.507, 3.139, 5.991], [9.418, 0.23, 5.822], [9.402, 8.189, 10.475], [2.141, 4.634, 5.752], [0.182, 6.115, 5.814], [5.99, 3.093, 10.09], [10.441, 2.784, 5.659], [6.279, 2.517, 5.796], [1.749, 6.162, 6.144], [7.219, 9.412, 6.674], [8.988, 1.961, 7.745], [10.014, 10.186, 12.422], [7.479, 10.137, 12.633], [2.459, 2.173, 5.094], [8.832, 9.543, 6.775], [2.308, 7.763, 12.507], [1.337, 7.994, 9.495], [9.469, 4.282, 12.149], [4.809, 10.328, 15.402], [9.32, 8.074, 6.379], [2.61, 7.685, 8.464], [4.846, 8.746, 6.135], [6.202, 2.205, 7.394], [6.778, 5.261, 6.596], [6.188, 6.369, 12.182], [9.443, 6.507, 6.75], [0.343, 1.023, 9.554], [6.069, 2.18, 12.664], [1.699, 2.822, 7.586], [9.465, 6.393, 8.382], [7.808, 2.2, 5.344], [9.216, 3.304, 13.407], [3.975, 3.435, 11.889], [3.26, 8.761, 5.912], [0.093, 6.067, 10.73], [5.09, 1.649, 5.079], [9.194, 1.832, 6.12], [2.759, 1.767, 9.713], [3.789, 8.299, 12.298], [9.324, 9.931, 8.273], [0.181, 2.997, 14.103], [3.969, 6.852, 8.778], [2.619, 8.9, 7.389], [6.53, 4.688, 8.096], [6.162, 4.749, 12.318], [0.355, 4.618, 11.336], [3.077, 2.262, 8.222], [6.088, 8.315, 7.041], [6.265, 6.781, 6.551], [10.34, 7.232, 9.592], [0.679, 3.494, 10.225], [3.602, 1.123, 5.564], [8.296, 3.853, 14.644], [8.343, 5.433, 6.251], [1.749, 6.509, 7.752], [4.858, 7.119, 12.838], [6.04, 6.6, 10.571], [5.746, 3.326, 8.473], [9.355, 0.883, 8.974], [5.091, 7.575, 9.743], [5.972, 8.356, 8.674], [3.092, 10.142, 5.061], [4.138, 3.494, 8.322], [0.208, 6.974, 16.708], [0.258, 7.886, 21.915], [0.307, 9.637, 23.87], [9.651, 7.516, 19.028], [1.673, 9.636, 22.395], [7.559, 6.949, 12.79], [8.683, 1.11, 15.423], [6.922, 2.629, 22.414], [9.757, 8.904, 20.309], [5.51, 0.884, 21.925], [6.843, 4.46, 16.151], [1.728, 6.39, 20.317], [9.513, 4.38, 23.506], [7.749, 9.578, 20.43], [8.365, 9.633, 23.935], [8.458, 4.211, 19.532], [4.941, 5.048, 16.446], [8.033, 4.379, 22.127], [5.78, 2.688, 15.779], [6.921, 6.13, 22.413], [3.108, 9.634, 23.929], [8.367, 6.133, 23.935], [1.672, 2.635, 22.392], [4.351, 3.147, 19.08], [0.814, 6.262, 18.567], [9.248, 2.354, 18.963], [7.908, 6.175, 16.178], [6.925, 9.631, 22.409], [7.127, 9.707, 16.68], [9.578, 10.437, 19.064], [5.551, 2.629, 23.886], [5.506, 4.378, 21.927], [1.671, 6.136, 22.395], [2.788, 7.886, 22.111], [7.14, 5.695, 20.262], [8.036, 7.881, 22.122], [9.512, 7.882, 23.505], [5.418, 4.72, 19.746], [4.989, 8.015, 17.329], [5.507, 7.875, 21.926], [8.366, 2.629, 23.939], [9.514, 0.882, 23.504], [5.552, 6.127, 23.886], [3.886, 1.196, 19.55], [0.256, 4.384, 21.914], [5.28, 9.927, 17.383], [1.45, 9.285, 20.313], [2.745, 7.081, 15.422], [0.309, 2.635, 23.871], [0.458, 1.277, 18.237], [7.098, 2.778, 20.356], [4.255, 4.383, 23.507], [5.551, 9.631, 23.876], [3.716, 6.559, 16.986], [9.928, 4.838, 18.339], [2.79, 0.883, 22.109], [3.712, 0.95, 17.576], [4.255, 7.882, 23.507], [2.296, 7.782, 18.083], [4.289, 6.259, 19.358], [7.811, 0.947, 19.656], [2.786, 4.388, 22.111], [0.308, 6.133, 23.872], [2.503, 3.069, 13.075], [0.261, 0.889, 21.913], [4.256, 0.882, 23.506], [0.433, 10.204, 16.902], [1.94, 1.639, 19.538], [8.038, 0.882, 22.119], [3.13, 8.017, 19.898], [3.109, 2.634, 23.922], [3.109, 6.136, 23.926], [2.508, 4.243, 14.804], [1.06, 2.48, 16.719], [4.176, 9.663, 19.493], [6.989, 4.237, 18.155], [1.625, 4.743, 12.324], [6.756, 0.998, 14.38], [8.726, 1.866, 12.819], [0.097, 0.533, 14.7], [1.497, 8.487, 16.232], [3.525, 3.025, 16.557], [0.193, 6.152, 14.082], [6.096, 0.778, 18.749], [8.712, 8.172, 16.711], [0.307, 4.766, 15.745], [9.663, 8.837, 14.8], [1.458, 1.744, 11.983], [2.191, 6.25, 13.681], [2.125, 9.797, 14.907], [4.025, 9.757, 13.039], [9.595, 7.804, 12.667], [3.191, 1.576, 14.392], [2.162, 5.078, 17.452]]}, "structure_after_r2SCAN": {"cell_angstrom": [10.5, 10.5, 29.0], "elements": "O Si Si O O Si Si O O Si O O O O O O Si Si O O O O O Si O O O O O Si O O Si Si Si O O O O O Si O Si O O Si O Si O O O O O O Si Si Si O Si O Si O O O O O Si Si Si O O O O O O O Hf O O Hf Hf O Hf O Hf O O Hf O O O Hf O O Hf O Hf O O Hf O O O O Hf O O O Hf Hf O O O Hf O Hf O Hf O O O Hf O Hf O Hf O O O Hf O O Hf O O Hf O Hf O O O Hf O O O O O O O Th O Th Mg Th O O Th Th O O Mg O O Th O O", "tags": "0111011010010010000011001111000001011000110100110100011000110100110110001221211212112121121222211112112222122112222121112112211212111221221121221111111111111111111111", "positions_angstrom": [[3.617, 1.126, 7.195], [3.543, 10.328, 14.335], [8.755, 0.344, 11.863], [8.496, 0.853, 10.338], [2.63, 7.328, 5.368], [5.643, 3.237, 11.659], [1.326, 1.919, 10.338], [6.095, 4.151, 5.605], [4.285, 8.516, 10.706], [1.507, 3.139, 5.991], [9.418, 0.23, 5.822], [9.382, 8.119, 10.463], [2.141, 4.634, 5.752], [0.182, 6.115, 5.814], [6.033, 3.047, 10.071], [10.441, 2.784, 5.659], [6.279, 2.517, 5.796], [1.749, 6.162, 6.144], [7.219, 9.412, 6.674], [8.988, 1.961, 7.745], [10.114, 10.087, 12.363], [7.597, 9.998, 12.606], [2.459, 2.173, 5.094], [8.832, 9.543, 6.775], [2.328, 7.726, 12.433], [1.334, 7.996, 9.489], [9.528, 4.164, 12.05], [4.836, 10.226, 15.328], [9.32, 8.074, 6.379], [2.61, 7.685, 8.464], [4.846, 8.746, 6.135], [6.202, 2.205, 7.394], [6.778, 5.261, 6.596], [6.183, 6.286, 12.148], [9.443, 6.507, 6.75], [0.377, 0.97, 9.487], [6.208, 2.088, 12.63], [1.699, 2.822, 7.586], [9.465, 6.393, 8.382], [7.808, 2.2, 5.344], [9.296, 3.191, 13.31], [4.039, 3.244, 11.874], [3.26, 8.761, 5.912], [0.145, 6.02, 10.686], [5.09, 1.649, 5.079], [9.194, 1.832, 6.12], [2.796, 1.713, 9.696], [3.813, 8.235, 12.244], [9.324, 9.931, 8.273], [0.267, 2.895, 13.997], [3.969, 6.852, 8.778], [2.619, 8.9, 7.389], [6.53, 4.688, 8.096], [6.143, 4.669, 12.314], [0.412, 4.557, 11.249], [3.077, 2.262, 8.222], [6.088, 8.315, 7.041], [6.265, 6.781, 6.551], [10.357, 7.206, 9.573], [0.722, 3.433, 10.141], [3.602, 1.123, 5.564], [8.421, 3.78, 14.563], [8.343, 5.433, 6.251], [1.749, 6.509, 7.752], [4.856, 7.04, 12.804], [6.043, 6.53, 10.541], [5.746, 3.326, 8.473], [9.37, 0.881, 8.952], [5.114, 7.537, 9.723], [5.972, 8.356, 8.674], [3.092, 10.142, 5.061], [4.138, 3.494, 8.322], [0.234, 6.829, 16.58], [0.289, 7.678, 21.701], [0.338, 9.429, 23.656], [9.681, 7.334, 18.886], [1.704, 9.428, 22.181], [7.546, 6.841, 12.782], [8.784, 1.003, 15.413], [6.952, 2.421, 22.2], [9.791, 8.743, 20.124], [5.541, 0.676, 21.711], [6.911, 4.328, 16.02], [1.787, 6.19, 20.144], [9.544, 4.172, 23.292], [7.755, 9.393, 20.214], [8.396, 9.425, 23.721], [8.549, 4.007, 19.401], [5.01, 4.881, 16.404], [8.064, 4.171, 21.913], [5.853, 2.551, 15.661], [6.952, 5.922, 22.199], [3.139, 9.426, 23.715], [8.398, 5.925, 23.721], [1.703, 2.427, 22.178], [4.41, 2.954, 18.932], [0.859, 6.086, 18.412], [9.342, 2.166, 18.862], [7.89, 6.078, 16.105], [6.956, 9.423, 22.195], [7.13, 9.613, 16.6], [9.587, 10.224, 18.826], [5.582, 2.421, 23.672], [5.537, 4.171, 21.713], [1.702, 5.928, 22.181], [2.818, 7.678, 21.897], [7.196, 5.516, 20.083], [8.067, 7.673, 21.908], [9.542, 7.674, 23.291], [5.505, 4.529, 19.504], [4.993, 7.864, 17.228], [5.538, 7.667, 21.712], [8.397, 2.421, 23.725], [9.544, 0.674, 23.29], [5.583, 5.92, 23.672], [3.911, 1.027, 19.46], [0.287, 4.176, 21.7], [5.276, 9.771, 17.288], [1.471, 9.109, 20.118], [2.787, 6.928, 15.285], [0.34, 2.427, 23.657], [0.549, 1.108, 18.133], [7.145, 2.578, 20.162], [4.285, 4.175, 23.293], [5.582, 9.424, 23.662], [3.752, 6.39, 16.834], [9.982, 4.659, 18.208], [2.821, 0.675, 21.895], [3.673, 0.765, 17.504], [4.286, 7.674, 23.293], [2.342, 7.606, 17.939], [4.352, 6.071, 19.2], [7.839, 0.755, 19.433], [2.817, 4.18, 21.897], [0.338, 5.925, 23.658], [2.525, 2.954, 13.004], [0.292, 0.681, 21.699], [4.287, 0.674, 23.292], [0.581, 10.057, 16.808], [1.966, 1.574, 19.501], [8.069, 0.674, 21.905], [3.22, 7.804, 19.717], [3.14, 2.426, 23.708], [3.14, 5.928, 23.712], [2.572, 4.1, 14.734], [1.135, 2.309, 16.625], [4.206, 9.492, 19.398], [7.097, 4.032, 17.995], [1.703, 4.649, 12.218], [6.832, 0.846, 14.344], [8.807, 1.735, 12.807], [0.188, 0.442, 14.641], [1.542, 8.328, 16.1], [3.58, 2.853, 16.448], [0.236, 6.045, 13.959], [6.067, 0.632, 18.645], [8.742, 8.058, 16.64], [0.349, 4.657, 15.599], [9.697, 8.743, 14.756], [1.45, 1.664, 11.924], [2.229, 6.166, 13.528], [2.179, 9.646, 14.789], [4.099, 9.694, 12.959], [9.573, 7.728, 12.631], [3.193, 1.449, 14.322], [2.21, 4.93, 17.327]]}, "run_times": ["melt and quench of 2 cells with the learned potential PET-MAD, 64 runs (166 atoms): 3,061 to 6,061 s each on 4 vCPUs (AMD EPYC, Intel Xeon).", "r²SCAN relaxation, 127 runs (166 atoms): 162 to 914 s each on 16 vCPUs (AMD EPYC, Intel Xeon).", "HSE06 single point, 4 runs (166 atoms): 492 to 948 s each on 16 vCPUs (AMD EPYC, Intel Xeon)."]}